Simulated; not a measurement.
{"material": "amorphous Ge₄₈Se₃₈Te₁₄", "nominal_atomic_percent": {"Ge": 48.0, "Se": 38.0, "Te": 14.0}, "how_its_cells_were_made": "A learned potential (a NEP) cooled 6 melts of about 100 atoms (starting temperature 1200 K) at 0.7 K/ps, under 0.3 GPa, and another, PET-MAD, annealed them. VASP, in r²SCAN+rVV10 without spin, then relaxed each glass's atoms and volume at 0 K. The melts were cooled under a load, which was chosen to bring six trial glasses near their measured densities. So fast a quench leaves more disorder than a real glass has, and the composition may really crystallise or unmix.", "cell": "Number 3 of 6. One cell's values scatter about the glass's.", "atoms_in_the_cell": {"Ge": 48, "Se": 38, "Te": 14}, "structure": {"method": "A learned potential's quench, last relaxed in r²SCAN+rVV10 by our DFT code.", "cubic_cell_side_angstrom": 14.06, "positions_angstrom": {"Ge": [[1.84, 12.75, 10.68], [13.84, 3.1, 10.92], [6.56, 5.35, 4.84], [12.87, 11.15, 0.22], [11.52, 11.41, 2.39], [9.17, 12.08, 1.64], [2.34, 7.92, 1.12], [7.87, 4.14, 11.02], [6.27, 10.85, 5.87], [10.5, 7.77, 1.26], [12.0, 7.75, 12.31], [9.57, 13.78, 13.88], [7.45, 8.04, 12.29], [12.64, 12.77, 9.22], [13.94, 11.76, 5.4], [2.92, 6.59, 9.58], [8.4, 1.02, 9.69], [7.08, 7.73, 8.08], [10.3, 6.84, 10.0], [5.31, 7.26, 9.86], [2.76, 13.67, 0.05], [8.78, 9.32, 3.63], [7.25, 3.05, 4.2], [9.87, 3.69, 12.73], [0.15, 8.94, 0.45], [2.42, 4.08, 1.2], [7.99, 9.91, 1.21], [5.25, 11.27, 10.14], [0.15, 1.29, 4.13], [5.17, 5.83, 2.82], [10.62, 5.62, 3.42], [1.58, 6.83, 11.68], [2.62, 2.01, 13.08], [13.93, 7.37, 7.47], [12.23, 3.07, 0.07], [9.25, 13.43, 11.39], [10.29, 2.53, 8.55], [5.01, 2.12, 3.4], [11.23, 2.01, 3.22], [1.09, 2.49, 8.72], [2.55, 11.76, 3.44], [5.72, 9.52, 2.31], [6.21, 0.56, 6.74], [13.82, 11.13, 7.83], [5.39, 3.92, 8.15], [5.72, 13.91, 12.72], [13.24, 4.74, 6.07], [6.5, 0.59, 2.0]], "Se": [[11.54, 0.7, 0.71], [3.11, 11.83, 12.46], [5.02, 3.82, 1.44], [11.33, 2.65, 10.91], [6.21, 7.32, 1.34], [0.95, 10.0, 4.23], [5.09, 9.06, 11.47], [0.15, 1.79, 12.98], [10.67, 9.6, 13.58], [7.61, 1.24, 13.93], [4.95, 5.83, 6.46], [7.16, 13.35, 8.49], [3.23, 6.55, 13.39], [1.5, 13.52, 5.35], [5.02, 12.92, 0.96], [11.88, 12.58, 4.49], [8.17, 1.76, 6.04], [12.69, 9.1, 8.49], [3.57, 9.97, 1.27], [13.64, 12.71, 11.36], [8.49, 8.64, 10.04], [5.18, 12.92, 5.38], [11.21, 9.15, 3.33], [13.31, 6.96, 5.2], [12.86, 3.7, 2.31], [5.08, 9.2, 4.63], [6.48, 2.2, 10.57], [13.17, 5.31, 8.41], [13.79, 5.31, 11.99], [3.19, 4.25, 9.52], [9.9, 6.17, 12.48], [6.16, 5.82, 11.71], [5.61, 9.87, 7.98], [12.79, 6.96, 0.61], [2.22, 7.55, 7.48], [0.65, 8.99, 12.1], [4.35, 1.95, 6.98], [8.2, 13.57, 3.23]], "Te": [[10.4, 11.65, 9.86], [0.83, 12.71, 1.51], [2.24, 11.21, 8.63], [7.28, 11.78, 12.05], [8.83, 10.86, 5.78], [2.9, 1.04, 10.39], [2.23, 1.69, 2.43], [1.28, 3.38, 5.54], [2.58, 6.35, 3.25], [8.69, 6.95, 4.93], [10.9, 3.85, 5.51], [12.8, 0.88, 7.87], [8.99, 3.76, 2.31], [8.7, 4.98, 8.66]]}}, "density": {"method": "The volume that VASP's r²SCAN+rVV10 gave after the learned potential's quench.", "known_error": "It was about 4% under the measured density in 32 chalcogenide glasses and films.", "g_per_cm3": 4.94}, "thermal_conductivity": {"method": "Calculated by the harmonic theory of Allen and Feldman, in r²SCAN+rVV10 without spin, by our plane-wave PAW DFT code. That relaxed the cell's atoms again at its volume, to 0.003 eV/Å, and found its force constants by perturbation theory, at 300 eV and Γ. They were interpolated to 4×4×4 wavevectors, with the long-ranged forces of the Born charges. A mode's diffusivity sums its couplings to the others by the heat flux, and we gave that sum's delta function a Gaussian's standard deviation of 0.38 meV, which is four spacings of the lower half of the modes. The modes have Bose–Einstein statistics, and the structure is frozen at every temperature. Anharmonicity, the long free paths of sound waves, any electrons' heat and a film's interfaces are left out.", "known_error": "It usually reads low, and it failed its check on changes. For about 35 chalcogenide glasses and films at room temperature, it gave a median of about 0.75 of the measured value, and 0.6 to 1.15 for eight in ten. Most bulk selenides read about 0.7, as did Ge₂Sb₂Te₅, the best-measured film, while one laboratory's films and two Te-rich glasses mostly read high. It followed the changes among bulk Ge–Ga–Se glasses, but among like tellurides it did worse than assuming none. Other temperatures are unchecked, and many such glasses soften or crystallise below 600 K.", "at_300_k_w_per_m_k": 0.206, "along_x_y_and_z_at_300_k_w_per_m_k": [0.209, 0.218, 0.19], "by_temperature_w_per_m_k": {"100 K": 0.184, "150 K": 0.196, "200 K": 0.202, "250 K": 0.204, "300 K": 0.206, "400 K": 0.207, "500 K": 0.208, "600 K": 0.208}}, "dielectric_response": {"method": "Perturbation theory in r²SCAN+rVV10 by our DFT code, on one shifted k-point, with the ions' part from the harmonic modes at Γ. One soft mode can dominate that part in a cell.", "known_error": "These weren't checked against measurements, and defect levels in a quenched cell's gap can inflate them. In 99 chalcogenide cells the electronic constant was a median 6% above that of a method in VASP, and the static one 9%. In this cell, the program warned that the k-points may be too few for this response.", "electronic_dielectric_constant": 12.0, "static_dielectric_constant": 25.4, "mean_born_charges_e": {"Ge": 2.16, "Se": -2.1, "Te": -1.72}}, "run_times": ["r²SCAN+rVV10 relaxation, perturbation theory with a field and Allen–Feldman sums in our DFT code (100 atoms): 957 s on 16 vCPUs (AMD EPYC)."]}